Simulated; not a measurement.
{"series": "Loss of SMe from MH2(SMe) as a radical, in the gas", "what_changes": "the central atom, M", "about": "These values are gathered from the members' own records, and the series may have further members that aren't given here. A pair of members is compared in the methods that have both. The methods disagree on it if two put it in opposite orders, each by more than any stated margin, and it's otherwise too close to tell if one is within that margin. Signs are counted likewise. A percentage is null where the mean size is within the margin. Agreement between methods doesn't show that they're right.", "quantities": [{"quantity": "the reaction's enthalpy at 298 K, in kJ/mol", "methods_and_checks": ["Single points, in Gaussian bases, on PBE0-D3(BJ) structures, with shared vibrational and spin–orbit terms. CCSD(T) is in a triple-zeta basis, with MP2's correction to quadruple zeta. A member may never have been made. The check that follows covers only the members that are marked as within it. On 36 measured main-group bond enthalpies (nearly all to H, halogens or alkyls, and none of them to Ga or In), ωB97M-V is off by a mean of 10 kJ/mol (3.1%), and passes the marks that were set beforehand."], "members": [{"member": "BH2(SMe)", "ωB97M-V": 470.9, "PBE0-D3(BJ)": 462.3, "r²SCAN-D4": 453.1, "ωB97M(2)": 469.1, "CCSD(T)": 461.3}, {"member": "AlH2(SMe)", "ωB97M-V": 385.5, "PBE0-D3(BJ)": 367.4, "r²SCAN-D4": 365.2, "ωB97M(2)": 382.3, "CCSD(T)": 378.4}, {"member": "GaH2(SMe)", "ωB97M-V": 343.0, "PBE0-D3(BJ)": 339.9, "r²SCAN-D4": 337.8, "ωB97M(2)": 349.8, "CCSD(T)": 349.6}, {"member": "InH2(SMe)", "ωB97M-V": 303.7, "PBE0-D3(BJ)": 297.5, "r²SCAN-D4": 292.6, "ωB97M(2)": 306.5, "CCSD(T)": 303.7}, {"member": "PH2(SMe)", "ωB97M-V": 271.0, "PBE0-D3(BJ)": 265.6, "r²SCAN-D4": 255.5, "ωB97M(2)": 270.3, "CCSD(T)": 261.5}, {"member": "AsH2(SMe)", "ωB97M-V": 237.1, "PBE0-D3(BJ)": 240.2, "r²SCAN-D4": 232.0, "ωB97M(2)": 243.7, "CCSD(T)": 236.3}, {"member": "SbH2(SMe)", "ωB97M-V": 229.5, "PBE0-D3(BJ)": 231.9, "r²SCAN-D4": 223.9, "ωB97M(2)": 234.9, "CCSD(T)": 229.3}, {"member": "BiH2(SMe)", "ωB97M-V": 203.7, "PBE0-D3(BJ)": 208.1, "r²SCAN-D4": 201.0, "ωB97M(2)": 208.5, "CCSD(T)": 205.4}], "agreement": {"margin": 4.0, "all methods": {"on_each_member's_sign": {"agree": 8, "disagree": 0}, "on_each_pair's_order": {"agree": 28, "disagree": 0}}, "PBE0-D3(BJ) against ωB97M-V": {"on_each_member's_sign": {"agree": 8, "disagree": 0}, "on_each_pair's_order": {"agree": 28, "disagree": 0}, "mean_difference": -3.94, "mean_absolute_difference_as_percent_of_the_mean_size": 2.1, "mean_absolute_difference_in_changes_between_members_as_percent_of_their_mean_size": 8.1}, "r²SCAN-D4 against ωB97M-V": {"on_each_member's_sign": {"agree": 8, "disagree": 0}, "on_each_pair's_order": {"agree": 28, "disagree": 0}, "mean_difference": -10.4, "mean_absolute_difference_as_percent_of_the_mean_size": 3.4, "mean_absolute_difference_in_changes_between_members_as_percent_of_their_mean_size": 7.4}, "ωB97M(2) against ωB97M-V": {"on_each_member's_sign": {"agree": 8, "disagree": 0}, "on_each_pair's_order": {"agree": 28, "disagree": 0}, "mean_difference": 2.59, "mean_absolute_difference_as_percent_of_the_mean_size": 1.3, "mean_absolute_difference_in_changes_between_members_as_percent_of_their_mean_size": 4.4}, "CCSD(T) against ωB97M-V": {"on_each_member's_sign": {"agree": 8, "disagree": 0}, "on_each_pair's_order": {"agree": 28, "disagree": 0}, "mean_difference": -2.36, "mean_absolute_difference_as_percent_of_the_mean_size": 1.5, "mean_absolute_difference_in_changes_between_members_as_percent_of_their_mean_size": 6.4}}}, {"quantity": "the length of the bond that breaks, in Å", "methods_and_checks": ["Relaxed in PBE0-D3(BJ), in the DFT code. On 33 measured gas-phase bond lengths, PBE0-D3(BJ) is off by a mean of 0.009 Å (0.5%), and passes the marks that were set beforehand."], "members": [{"member": "BH2(SMe)", "PBE0-D3(BJ)": 1.75}, {"member": "AlH2(SMe)", "PBE0-D3(BJ)": 2.167}, {"member": "GaH2(SMe)", "PBE0-D3(BJ)": 2.175}, {"member": "InH2(SMe)", "PBE0-D3(BJ)": 2.377}, {"member": "PH2(SMe)", "PBE0-D3(BJ)": 2.095}, {"member": "AsH2(SMe)", "PBE0-D3(BJ)": 2.226}, {"member": "SbH2(SMe)", "PBE0-D3(BJ)": 2.409}, {"member": "BiH2(SMe)", "PBE0-D3(BJ)": 2.504}]}]}